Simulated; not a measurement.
{"formula": "Zr3Ti", "space_group": "Cmcm", "property": "electric field gradients and quadrupole couplings", "method": {"name": "r²SCAN", "program": "dft", "known_error": "In our tests on 74 crystals, none a known magnet or with a U, 83 quadrupole couplings lay typically 10% from the measured ones, but small ones can be far off, and in four salts with nearly degenerate d orbitals Fe's Mössbauer splittings were mostly 1.6 to 3 times too large."}, "notes": ["The gradients are for atoms at rest. Vzz is the tensor's principal value of largest size. A coupling is the size of eQVzz/h, for the isotope's tabulated quadrupole moment Q (Stone, IAEA, INDC(NDS)-0833, 2021). A site's number counts its element's sites in the structure's order.", "The gradients are those of the magnetic state, whose order, uneven filling of the orbitals or slight distortion can give a site a gradient or an asymmetry that the structure's symmetry forbids. Where it makes a site's atoms differ, the largest is given. An NQR line leaves out the hyperfine field of that order, which would split it."], "caution": "Some of these results are doubtful; see the notes after them.", "values": {"sites": {"Zr1": {"Vzz_1e21_V_per_m2": 6.18, "asymmetry": 0.15, "isotope": "91Zr", "quadrupole_coupling_size_MHz": 26.3, "highest_NQR_line_MHz": 7.86}, "Zr2": {"Vzz_1e21_V_per_m2": 4.39, "asymmetry": 0.41, "isotope": "91Zr", "quadrupole_coupling_size_MHz": 18.7, "highest_NQR_line_MHz": 5.44}, "Ti": {"Vzz_1e21_V_per_m2": 0.99, "asymmetry": 0.19, "Vzz_axis": "along c", "isotope": "49Ti", "quadrupole_coupling_size_MHz": 5.9, "highest_NQR_line_MHz": 1.26}}}, "structure": {"cell": {"a": 6.372, "b": 10.982, "c": 5.036}, "sites": [["Zr", "4c", 0, 0.0841, 0.25], ["Zr", "8g", 0.2457, 0.3374, 0.25], ["Ti", "4c", 0, 0.5814, 0.25]], "relaxed_in": "r²SCAN", "starting_structure": "a calculated one from the Open Quantum Materials Database"}, "ground_state": {"method": "r²SCAN", "program": "dft", "energy_above_hull_meV_per_atom": 63, "magnetic_order": "antiferromagnetic", "kind_of_order_is_decided_in_this_method": false}, "notes_on_the_results": {"notes": ["At Ti, a coarser mesh of k-points changes the gradient by 7%.", "At Zr1 and Zr2, a coarser mesh of k-points may change the gradient by up to a quarter, or by 0.04 × 10²¹ V/m² where it is small.", "The remaining notes are on the crystal's structure and ground state.", "Another structure of this formula, one built by analogy with a form of HfZr₃, in space group P6_3/mmc, lies 20 meV per atom below the crystal.", "The magnetic order is undecided, since the lowest states are too close to rank with confidence. Only some starts reach its moments, and DFT often gives such a metal moments that the real one lacks, so this one's may not be real."]}, "run_times": {"this_property": ["r²SCAN single point with electric field gradients, 2 runs (16 atoms, spin-polarised): 2.8 min (504 k-points) and 6.7 min (252 k-points) on 16 vCPUs (Intel Xeon)."]}}